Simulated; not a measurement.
{"formula": "Pd2Ag2Zn", "space_group": "I4/mmm", "property": "orbital make-up of the electronic states", "method": {"name": "r²SCAN, with Löwdin's projections of the states", "program": "our DFT code", "known_error": "In our tests on 61 crystals, our DFT code and VASP agreed within 0.05 eV on a centre and 1 point on a share nine times in ten, but another choice of orbitals often changes a share by 10 to 60% of itself, and typically moves a centre by 0.1 eV, or by 0.3 for an early metal's d and 0.7 for a metal's p."}, "notes": ["Our DFT code projects the states on free atoms' orbitals, made orthogonal by Löwdin's method, and our own script averages over energy, so counts and shares are approximate.", "A shell's centre is the mean energy of the middle 80% of its filled states, over all its element's atoms, and its marks are the means around their 10% and 90% points. Its count includes its share of the bonds, so a formally empty shell has one too.", "In our tests against measurement (in arXiv:1505.05245 and arXiv:2007.11150), r²SCAN put the d states of Zn and Cd 1.6 to 3.2 eV too high.", "Energies are from the Fermi level, and states are counted down to −12 eV, or −17 for Zn 3d. A shell may have gaps between its marks, so its centre is a mean and needn't be a level. Weight in a distant band can pull a mark far out, and the centre too.", "Densities of states are of both spins, and are converged to about 5%, except beside narrow peaks and in dips. Those at the Fermi level are averaged over about 0.1 eV, so beside a steep edge they take in its tail."], "caution": "Some of these results are doubtful; see the notes after them.", "structure": {"cell": {"a": 2.934, "c": 17.934}, "sites": [["Pd", "4e", 0, 0, 0.4136], ["Ag", "4e", 0, 0, 0.1945], ["Zn", "2a", 0, 0, 0]], "relaxed_in": "r²SCAN", "starting_structure": "a calculated one from the Alexandria database"}, "values": {"filled_shells": {"Pd 4d": {"electrons_per_atom": 9.6, "centre_eV": -2.65, "lower_mark_eV": -4.9, "upper_mark_eV": -1.3}, "Ag 4d": {"electrons_per_atom": 9.9, "centre_eV": -4.55, "lower_mark_eV": -5.8, "upper_mark_eV": -2.9}, "Zn 3d": {"electrons_per_atom": 10.0, "centre_eV": -7.2, "lower_mark_eV": -7.5, "upper_mark_eV": -6.3}}, "states_at_the_fermi_level_per_eV_per_atom": 0.24, "mean_states_per_eV_per_atom_in_ranges_from_the_fermi_level": {"−1.5 to 0 eV": 0.55, "−0.3 to 0 eV": 0.24, "0 to 0.3 eV": 0.23, "0 to 1.5 eV": 0.26}, "shares_at_the_fermi_level_percent": {"Pd 4d": 24, "Ag 4d": 7, "Zn 3d": 1, "the rest": 69}, "states_at_the_fermi_level_per_eV_per_atom_of_its_element": {"Pd 4d": 0.14, "Ag 4d": 0.042, "Zn 3d": 0.007}}, "ground_state": {"method": "r²SCAN", "program": "our DFT code", "energy_above_hull_meV_per_atom": 0, "magnetic_order": "none"}, "notes_on_the_results": {"notes": ["Within 1.5 eV of the Fermi level the density of states, per eV and atom and averaged over about 0.1 eV, is highest (2.09) at the lower end of that range. Within 1.5 eV of the Fermi level it is lowest (0.21) at +0.55 eV.", "The rest of the states lies in shells that aren't named, such as most elements' outer s, or in no orbital, as between the atoms. At the Fermi level it is so large that the named shells are a poor description. Most metals' empty p shells aren't projected on, so their neighbours' counts and shares take in part of that weight."]}, "run_times": {"this_property": ["Our DFT code, r²SCAN single point with density of states (5 atoms, 12×12×12 k-mesh, 23×23×23 k-mesh for the density of states): 18 s on 16 vCPUs (AMD EPYC)."]}}